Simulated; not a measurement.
{"formula": "Na2PbNiF8", "space_group": "Cmmm", "property": "effective masses", "method": {"name": "r²SCAN+U without spin–orbit coupling or phonons, as the bare bands' conductivity masses, averaged over each edge's carriers at 300 K", "program": "The DFT code and BoltzTraP2 26.3.1"}, "notes": ["A carrier's mass is the harmonic mean over directions.", "The distance to the next band is the least at one k-point, among the states within 0.1 eV of the edge.", "The masses are averaged over magnetic domains.", "Spin–orbit coupling on its heavy atoms can change the masses markedly.", "The moments are held in their order, which a real crystal may have lost at 300 K. Another order, even of nearly the same energy, can halve or double a heavy mass.", "Values are capped at 50 mₑ. A heavier mass is only rough, and the interpolation's noise can make it far too light.", "These masses can depend strongly on the U, and with the same U two codes differed by a quarter in one of our tests. Real carriers in such a crystal may hop as small polarons, which are left out.", "The remaining notes are on the crystal's structure and ground state.", "In our tests on five chlorides and bromides, the gap in r²SCAN with a U was up to 1.5 eV too narrow. We have tested no fluoride, whose gap may be several eV too narrow.", "r²SCAN+U can choose the wrong magnetic order, or give one to a crystal that really has none."], "caution": "Some of these results are doubtful; see the notes after them.", "structure": {"cell": {"a": 6.957, "b": 7.292, "c": 6.584}, "sites": [["Na", "4k", 0, 0, 0.2708], ["Pb", "2b", 0.5, 0, 0], ["Ni", "2c", 0.5, 0, 0.5], ["F", "4g", 0.2046, 0, 0], ["F", "4h", 0.2278, 0, 0.5], ["F", "8n", 0, 0.3177, 0.2468]], "relaxed_in": "r²SCAN+U (U = 2.4 eV on Ni)", "starting_structure": "a calculated one from the Alexandria database"}, "values": {"electron_mass_mₑ": 1.2, "electron_masses_by_direction_mₑ": {"along a": 0.91, "along c": 1.3, "along b": 1.5}, "electron_density_of_states_mass_mₑ": 1.2, "effective_density_of_conduction_states_at_300_K_per_cm3": 3.2e+19, "distance_to_the_next_conduction_band_of_its_spin_eV": 0.54, "hole_mass_mₑ": "over 50", "hole_masses_by_direction_mₑ": {"along b": "over 50", "along a": "over 50", "along c": "over 50"}, "hole_density_of_states_mass_mₑ": 25, "effective_density_of_valence_states_at_300_K_per_cm3": 3.1e+21, "distance_to_the_next_valence_band_of_its_spin_eV": 0.12}, "ground_state": {"method": "r²SCAN+U", "program": "dft", "energy_above_hull_meV_per_atom": 68, "magnetic_order": "antiferromagnetic", "kind_of_order_is_decided_in_this_method": false}, "notes_on_the_results": {"notes": ["Holes: 83 mₑ along b, 89 along a and 15000 along c, with a harmonic mean of 130. Their density-of-states mass, with all bands and valleys, is 24.8 mₑ. At the edge's own wavevector, the next band of its spin lies 0.18 eV lower. Among the states within 0.1 eV of the edge, that vertical distance falls to about 0.12 eV.", "The magnetic cell is twice as large as the crystal's primitive cell. That folds the bands, so the next band can be the same one, brought from another wavevector.", "The remaining notes are on the crystal's structure and ground state.", "The crystal's relaxation began in space group P2/m with 12 atoms in the primitive cell, and ended within 0.03 Å of the higher symmetry of space group Cmmm.", "The magnetic order is undecided, since the lowest states are too close to rank with confidence."], "on_the_method": {"known_error": "We have no test on magnets or on bands as narrow as its holes', whose masses depend strongly on the functional and the U, and whose real carriers often hop as small polarons."}}, "run_times": {"this_property": ["r²SCAN+U single point with band energies, 5 runs (24 atoms, 120 k-points, spin-polarised): from 29 s (bands at 48 k-points) to 2.4 min (bands at 320 k-points) on 16 vCPUs (Intel Xeon), summing to 6.5 min.", "BoltzTraP2, band interpolation and Boltzmann transport (24 atoms, 12 bands, 301 irreducible k-points): 6 s on 4 vCPUs (Intel Xeon).", "Together these used 1.7 vCPU-hours."]}}